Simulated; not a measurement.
{"formula": "Ag2IrF6", "space_group": "P4_2/mnm", "property": "magnetic ordering temperature, exchange couplings and magnons", "method": {"name": "r²SCAN fit to collinear orders' energies, with a classical Monte Carlo", "program": "The DFT code and UppASD 6.0.2", "known_error": "On insulators in our tests, it came within a quarter of the measured ordering temperature for 8 of 17, and was mostly too high."}, "notes": ["These values belong to the calculated collinear order, which may well not be the real one, and another order would have others.", "The couplings are from the energies of collinear orders, with the relaxed crystal held. 10 runs were made, in cells of up to 36 atoms. The k-meshes have 32 to 64 points.", "The model leaves out anisotropy, which can hold a collinear order against a small gain.", "The Curie–Weiss temperature is much rougher than an ordering temperature, and can have the wrong sign where couplings compete.", "A coupling's neighbours are the number of such pairs that an atom of its first site has, on average.", "With the same couplings, quantum spins S would have mean-field and Curie–Weiss temperatures (S + 1)/S times as large as these classical ones.", "The values leave out spin–orbit coupling.", "The remaining notes are on the crystal's structure and ground state.", "The magnetic orders were compared without spin–orbit coupling, which is strong on Ir, and can change which is lowest.", "r²SCAN can choose the wrong magnetic order, or give one to a crystal that really has none."], "caution": "Some of these results are doubtful; see the notes after them.", "structure": {"cell": {"a": 5.146, "c": 10.644}, "sites": [["Ag", "4e", 0, 0, 0.3366], ["Ir", "2a", 0, 0, 0], ["F", "4f", 0.2659, 0.2659, 0], ["F", "8j", 0.3227, 0.3227, 0.3611]], "relaxed_in": "r²SCAN", "starting_structure": "a calculated one from the Open Quantum Materials Database"}, "values": {"neel_temperature_K": null, "mean_field_temperature_K": null, "curie_weiss_temperature_K": -2.1, "model_keeps_the_order": false, "magnon_bandwidth_meV": null, "mean_spins_with_what_they_induce_μB": {"Ir": 1.0}, "chief_couplings": [{"pair": "Ir–Ir", "distance_Å": 5.15, "neighbours": 4, "spins": "half opposed", "J_meV": -0.08}, {"pair": "Ir–Ir", "distance_Å": 6.45, "neighbours": 8, "spins": "half opposed", "J_meV": 0.04}, {"pair": "Ir–Ir", "distance_Å": 7.28, "neighbours": 2, "spins": "opposed", "J_meV": -0.26}]}, "ground_state": {"method": "r²SCAN", "program": "dft", "energy_above_hull_meV_per_atom": 0, "magnetic_order": "antiferromagnetic", "kind_of_order_is_decided_in_this_method": false}, "notes_on_the_results": {"notes": ["They are fitted to E = −Σ J e·e over pairs of unit vectors, so a positive J favours parallel spins. There are 3 couplings, out to 7.3 Å, which take in those of longer bonds. The fit has no separate term for one bond within that reach, at 7.28 Å, so its coupling is either missing or taken in by others. The fit misses the energies by 0.00 meV per spin, where those energies span 0.83 meV per spin.", "All of one atom's couplings add up to: Ir +0.52 meV. In such a sum each counts as positive where it favours this order. In the model, parallel spins lie 0.53 meV per spin above this order, with the structure held.", "Cooled in UppASD, the model ends in a spiral or canted state, 0.02 meV per spin below this order. That gain is 6.1% of the cooled state's energy. In that state the Ir–Ir pairs at 5.15 Å that are parallel in this order have a mean cosine of −0.14, and the Ir–Ir pairs at 6.45 Å that are opposed in this order have a mean cosine of +0.08.", "In a classical Monte Carlo (UppASD) the cooled state orders at 0.47 K, against 2.1 K in mean field. Since that state isn't the collinear order that was calculated, neither of its temperatures is given as a value. In one direction its order has next to no stiffness, since its layers or chains are hardly coupled or since couplings cancel, and a lone layer or chain of such spins never quite orders. So the Monte Carlo's figure is only an estimate: the temperature at which the order spreads across the finite sample that was simulated, or across one of its layers. Whether and where the real crystal orders would depend on its anisotropy and on quantum fluctuations, which are left out.", "The remaining notes are on the crystal's structure and ground state.", "The magnetic order is undecided, since the lowest states are too close to rank with confidence.", "The gap depends on the order: in r²SCAN and on the same k-points, another state, with a net moment of 1.0 μB per formula unit, has a gap that is 0.11 eV narrower.", "The ground state's band edges weren't searched for again with spin–orbit coupling, so its gap with that may be too wide.", "Without a U, the gap in r²SCAN of a compound with moments on an open d shell can be several times too narrow."]}, "run_times": {"this_property": ["r²SCAN single point, 8 runs (36 atoms, spin-polarised): from 11 s (36 k-points) to 31 s (32 k-points) on 16 vCPUs (AMD EPYC), summing to 2.5 min.", "r²SCAN single point, 2 runs (18 atoms, 64 k-points, spin-polarised): 19 to 23 s each on 4 vCPUs (AMD EPYC).", "UppASD, classical Heisenberg Monte Carlo temperature scan with the model's ground state (4 spins and 28 couplings per cell, supercells of some thousands of spins): 47 s on 16 vCPUs (AMD EPYC).", "Together these used 55 vCPU-minutes."]}}